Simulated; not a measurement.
{"formula": "Cs3AlF6", "space_group": "R-3", "property": "effective masses", "method": {"name": "r²SCAN without spin–orbit coupling or phonons, as the bare bands' conductivity masses, averaged over each edge's carriers at 300 K", "program": "The DFT code and BoltzTraP2 26.3.1", "known_error": "We have no test on bands as narrow as its holes', whose masses depend strongly on the functional, and whose real carriers often hop as small polarons, while in our tests the electrons' masses of 12 semiconductors were 8% off HSE06's."}, "notes": ["A carrier's mass is the harmonic mean over directions.", "The distance to the next band is the least at one k-point, among the states within 0.1 eV of the edge.", "A density-of-states mass gives the effective density of states at 300 K, and can lie under the conductivity mass where a band isn't parabolic.", "Values are capped at 50 mₑ. A heavier mass is only rough, and the interpolation's noise can make it far too light.", "Coordinates of k are in the reciprocal axes of the conventional cell.", "The remaining notes are on the crystal's structure and ground state.", "The gap of a halide in r²SCAN is typically 25 to 35% too narrow, by our tests."], "values": {"electron_mass_mₑ": 0.45, "electron_density_of_states_mass_mₑ": 0.45, "effective_density_of_conduction_states_at_300_K_per_cm3": 7.5e+18, "conduction_bottom_at": "Γ", "distance_to_the_next_conduction_band_eV": 0.74, "hole_mass_mₑ": "over 50", "hole_masses_by_direction_mₑ": {"in the ab plane": "over 50", "along c": "over 50"}, "hole_density_of_states_mass_mₑ": 41, "effective_density_of_valence_states_at_300_K_per_cm3": 6.6e+21, "valence_top_at": "zone-boundary point k = (0.5, 0, 0.5)", "distance_to_the_next_valence_band_eV": 0.0}, "structure": {"cell": {"a": 6.594, "c": 15.84}, "sites": [["Cs", "3a", 0, 0, 0], ["Cs", "6c", 0, 0, 0.2517], ["Al", "3b", 0, 0, 0.5], ["F", "18f", 0.0758, 0.504, 0.233]], "relaxed_in": "r²SCAN", "starting_structure": "a calculated one from the Open Quantum Materials Database"}, "ground_state": {"method": "r²SCAN", "program": "dft", "energy_above_hull_meV_per_atom": 8, "magnetic_order": "none"}, "notes_on_the_results": {"notes": ["Holes, whose edge lies at the zone-boundary point k = (0.5, 0, 0.5): 51 mₑ in the ab plane and 57 along c, with a harmonic mean of 53. Their density-of-states mass, with all bands and valleys, is 41.2 mₑ. At the edge's own wavevector, the next band lies 0.03 eV lower. Among the states within 0.1 eV of the edge, that vertical distance falls to zero.", "The remaining notes are on the crystal's structure and ground state.", "The crystal lies 8 meV per atom above another structure of this formula, one built by analogy with a form of K₃AlF₆, in space group I4/m."]}, "run_times": {"this_property": ["r²SCAN single point with band energies, 2 runs (10 atoms, 4×4×4 k-mesh): 10 s (bands at 94 k-points) and 11 s (bands at 60 k-points) on 4 vCPUs (AMD EPYC).", "r²SCAN single point with band energies, 3 runs (10 atoms, 4×4×4 k-mesh): from 7 s (bands at 227 k-points) to 12 s (bands at 320 k-points) on 16 vCPUs (AMD EPYC), summing to 28 s.", "BoltzTraP2, band interpolation and Boltzmann transport (10 atoms, 7 bands, 341 irreducible k-points): 6 s on 4 vCPUs (Intel Xeon).", "Together these used 9.3 vCPU-minutes."]}}